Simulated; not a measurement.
{"formula": "Mg2Al3VS8", "space_group": "R-3m", "property": "orbital make-up of the electronic states", "method": {"name": "r²SCAN, with Löwdin's projections of the states", "program": "our DFT code", "known_error": "In our tests on 61 crystals, our DFT code and VASP agreed within 0.05 eV on a centre and 1 point on a share nine times in ten, but another choice of orbitals often changes a share by 10 to 60% of itself, and typically moves a centre by 0.1 eV, or by 0.3 for an early metal's d and 0.7 for a metal's p."}, "notes": ["Our DFT code projects the states on free atoms' orbitals, made orthogonal by Löwdin's method, and our own script averages over energy, so counts and shares are approximate.", "A shell's centre is the mean energy of the middle 80% of its filled states, over all its element's atoms, and its marks are the means around their 10% and 90% points. Its count includes its share of the bonds, so a formally empty shell has one too.", "Energies are from the valence-band top, and states are counted down to −17 eV. A shell may have gaps between its marks, so its centre is a mean and needn't be a level. Weight in a distant band can pull a mark far out, and the centre too.", "The shares of the highest filled and the lowest empty state are means over any states that are degenerate with them. Those within 0.3 eV can differ, since a flatter band nearby can outweigh that state.", "The rest of the states lies in shells that aren't named, such as most elements' outer s, or in no orbital, as between the atoms. Most metals' empty p shells aren't projected on, so their neighbours' counts and shares take in part of that weight.", "The remaining notes are on the crystal's structure and ground state.", "r²SCAN can choose the wrong magnetic order, or give one to a crystal that really has none."], "caution": "The crystal's structure or ground state is in some doubt; see the notes after the results.", "values": {"filled_shells": {"Al 3p": {"electrons_per_atom": 1.7, "centre_eV": null, "lower_mark_eV": null, "upper_mark_eV": -2.1}, "V 3d": {"electrons_per_atom": 3.5, "centre_eV": -1.48, "lower_mark_eV": -4.9, "upper_mark_eV": -0.1}, "S 3p": {"electrons_per_atom": 4.9, "centre_eV": -2.74, "lower_mark_eV": -5.2, "upper_mark_eV": -1.1}}, "shares_within_0.3_eV_of_the_valence_band_top_percent": {"V 3d": 74, "S 3p": 21, "Al 3p": 1, "the rest": 4}, "shares_within_0.3_eV_of_the_conduction_band_bottom_percent": {"V 3d": 85, "S 3p": 9, "Al 3p": 2, "the rest": 5}, "shares_of_the_highest_filled_state_percent": {"V 3d": 68, "S 3p": 27, "Al 3p": 2, "the rest": 3}, "shares_of_the_lowest_empty_state_percent": {"V 3d": 82, "S 3p": 10, "Al 3p": 1, "the rest": 7}}, "structure": {"cell": {"a": 7.201, "c": 17.758}, "sites": [["Mg", "6c", 0, 0, 0.3744], ["Al", "9d", 0.5, 0, 0.5], ["V", "3a", 0, 0, 0], ["S", "6c", 0, 0, 0.2379], ["S", "18h", 0.1517, 0.8483, 0.0884]], "relaxed_in": "r²SCAN", "starting_structure": "a calculated one from the Materials Project"}, "ground_state": {"method": "r²SCAN", "program": "our DFT code", "energy_above_hull_meV_per_atom": 33, "magnetic_order": "antiferromagnetic"}, "notes_on_the_results": {"notes": ["Part of Al 3p lies far down, among the s bands, which pull its lower mark down to −13.2 eV, and can pull its centre too, which comes out at −7.17 eV, so neither is given as a value.", "The remaining notes are on the crystal's structure and ground state.", "In its magnetic order, a distortion strains the crystal by up to 0.5% and shifts atoms by up to 0.02 Å, which is averaged out in the structure that is given.", "Without a U, the gap in r²SCAN of a compound with moments on an open d shell can be several times too narrow."]}, "run_times": {"this_property": ["Our DFT code, r²SCAN single point with density of states (28 atoms, 48 k-points, 384-point k-mesh for the density of states, spin-polarised): 2.5 min on 16 vCPUs (AMD EPYC)."]}}